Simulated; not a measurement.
{"formula": "ZnBr2", "space_group": "I4_1/acd", "property": "electric field gradients and quadrupole couplings", "method": {"name": "r²SCAN+rVV10", "program": "dft", "known_error": "In our tests on 74 crystals, 83 quadrupole couplings of various elements lay typically 10% from the measured ones, and within 25% four times in five, though small ones can be far off."}, "notes": ["The gradients are for atoms at rest. Vzz is the tensor's principal value of largest size. A coupling is the size of eQVzz/h, for the isotope's tabulated quadrupole moment Q (Stone, IAEA, INDC(NDS)-0833, 2021). A site's number counts its element's sites in the structure's order.", "The remaining notes are on the crystal's structure and ground state.", "The gap of a halide in r²SCAN+rVV10 is typically 25 to 35% too narrow, by our tests."], "caution": "Some of these results are doubtful; see the notes after them.", "structure": {"origin_choice": 2, "cell": {"a": 11.204, "c": 21.837}, "sites": [["Zn", "32g", 0.1159, 0.1244, 0.3128], ["Br", "16d", 0, 0.25, 0.0042], ["Br", "16e", 0.2429, 0, 0.25], ["Br", "32g", 0.0082, -0.0015, 0.8755]], "relaxed_in": "r²SCAN+rVV10", "starting_structure": "a measured one from the Crystallography Open Database"}, "values": {"sites": {"Zn": {"Vzz_1e21_V_per_m2": 0.71, "asymmetry": 0.94, "isotope": "67Zn", "quadrupole_coupling_size_MHz": 2.09, "highest_NQR_line_MHz": 0.559}, "Br1": {"Vzz_1e21_V_per_m2": -26.7, "asymmetry": 0.56, "Vzz_axis": "at right angles to c", "isotope": "79Br", "quadrupole_coupling_size_MHz": 199, "highest_NQR_line_MHz": 105}, "Br2": {"Vzz_1e21_V_per_m2": -27.0, "asymmetry": 0.7, "Vzz_axis": "at 90° to its shortest bond (to Zn)", "isotope": "79Br", "quadrupole_coupling_size_MHz": 202, "highest_NQR_line_MHz": 109}, "Br3": {"Vzz_1e21_V_per_m2": -27.3, "asymmetry": 0.57, "Vzz_axis": "at 90° to its shortest bond (to Zn)", "isotope": "79Br", "quadrupole_coupling_size_MHz": 204, "highest_NQR_line_MHz": 107}}}, "ground_state": {"method": "r²SCAN+rVV10", "program": "dft", "energy_above_hull_meV_per_atom": 0, "magnetic_order": "none"}, "notes_on_the_results": {"notes": ["By Löwdin's projections, Br1's p orbital along the axis of Vzz holds 1.98 electrons, and the two across it 1.80 each on average; Br2's p orbital along the axis of Vzz holds 1.98 electrons, and the two across it 1.81 each on average; Br3's p orbital along the axis of Vzz holds 1.98 electrons, and the two across it 1.80 each on average. These counts move charge from anions to cations, so they compare only between sites with like neighbours, and to about 0.03 electron. In our tests an imbalance of under 0.2 electron followed the gradient poorly.", "Where the asymmetry is near 1, Vzz's sign and axis say little."]}, "run_times": {"this_property": ["r²SCAN+rVV10 single point with electric field gradients (48 atoms, 32 k-points): 29 s on 16 vCPUs (AMD EPYC).", "r²SCAN+rVV10 single point (48 atoms, 32 k-points): 28 s on 16 vCPUs (AMD EPYC).", "Together these used 15 vCPU-minutes."]}}